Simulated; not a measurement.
{"step": "the O vacancy + H₂ → 2 H on its cations", "site": "a vacancy of O", "place": "0.1 Å into the amorphous SiO₂ from interface 2, the first interface of SiO₂ with Hf₀.₅Zr₀.₅O₂", "stack": "Hf₀.₅Zr₀.₅O₂/SiO₂ on Si(001)", "series": ["the reactions of one O vacancy (at O259, a vacancy of O) in a stack of Hf₀.₅Zr₀.₅O₂/SiO₂ on Si(001), by the reagent"], "model": "The clean cell has 289 atoms and is 10.9 × 10.9 Å in the plane. It repeats 16 Å of Si, 6 Å of amorphous SiO₂, 10 Å of amorphous Hf₀.₅Zr₀.₅O₂ and 6 Å of amorphous SiO₂, with no vacuum. The cell is a periodic stack of 16 Å of Si(001), at its own r²SCAN lattice in the plane, and 10 Å of amorphous Hf₀.₅Zr₀.₅O₂, of about 7.5 g/cm³, with 6 Å of amorphous SiO₂ between them on each side. The channel's two faces have 24 Si–O and 4 Si–H bonds, and 2 Si–Si between their own atoms. The film has just enough oxygen to close every shell. The learned potentials NEP89 and PET-MAD melted the film and cooled it over about 160 ps, with restraints that kept the faces' chosen bonds, the layers and a small dipole, and kept it from crystallising. It was chosen from several such quenches for a clean gap and a weak field in the channel, in r²SCAN, as HfO₂/SiO₂ on Si(001), whose elements were then changed. r²SCAN made and undid 12 defects in it, to let it settle, and relaxed its atoms and its period. A real interface has many local structures, and this is only one model.", "method": "Plane-wave PAW DFT in our DFT code, with waves that fade out about a cutoff of 510 eV and end at 561, the one k-point (¼, ¼, ¼) and 0.01 eV of Gaussian smearing. A model of springs sketched routes for this step, with its possible partners and the sides from which they meet. A learned potential followed those, and proposed 3 routes. The meta-GGA r²SCAN took a single point at each one's top, and relaxed the ends of the lowest 2, with all atoms free in a fixed lattice. It ran a climbing-image nudged elastic band of five inner images on 2 of them, and the one with about the lowest top is given, with a preference for the named bonds and for low ends. The screened hybrid HSE06 then relaxed that route's ends and band again. The values in the double range-separated hybrid HISS are single points on HSE06's structures. The values in r²SCAN+rVV10 and the GGA RPBE are single points on r²SCAN's structures. The periodic images of each stage's fitted dipole are removed by this study's own model of layered dielectrics. Every functional's start, top and end were solved with a search for lower electronic states. This is one step at one site of one model, and another mechanism can be lower. The energies have no vibrations, tunnelling or temperature.", "known_errors": "Against 10 measured activation energies of H₂'s reaction with dangling bonds and of the H's loss, with zero-point terms, HSE06 was 0.35 eV off on average (16% of their size). That missed our marks, but beat predicting no change between like cases. The others' mean misses were: HISS 0.36 eV (17%), r²SCAN 0.39 eV (18%). At the Si and Ge of a channel, its barriers counted from H₂ in the gas were on average 0.33 eV too low (21%), and its energies to free an H atom 0.48 eV too high (18%). Some of the measured barriers count from H₂ dissolved in the oxide, which could move that first error by 0.1 eV (6%) either way. Those are all in Si, SiGe, SiC or SiO₂, and no other material's, passivant's or step's energy was checked. In 162 cases drawn at random, a wider search from another seed found a top over 0.1 eV lower in r²SCAN for 11, by up to 1.05 eV (65% of its barrier). In 124 cases, VASP's r²SCAN barrier on the same structures differed by 0.01 eV on average (0.9%). A site alone was relaxed once from the clean stack's structure, with no search for lower forms. ", "conventions": "The reaction energy is the end's less the start's. Each is this route's own local minimum, with the reactants or the products side by side, and their lowest form can lie well under it. Atoms keep their numbers in the clean stack, but for added ones and the site's own H, which follow those, and z runs across the layers. Each near atom is given in one periodic image, so a bond may cross the cell's edge. An IAO charge is an atom's charge in our DFT code's intrinsic atomic orbitals.", "bonds_in_HSE06": {"broken": ["Zr144–H290", "Hf182–H291", "Si189–Zr260", "H290–H291"], "formed": ["Si189–H291", "Hf253–H290", "Zr260–H290"]}, "barrier_eV": {"HSE06": 0.41, "HISS": 0.51, "r²SCAN": 0.32, "r²SCAN+rVV10": 0.32, "RPBE": 0.26}, "reverse_barrier_eV": {"HSE06": 2.56, "HISS": 2.82, "r²SCAN": 2.49, "r²SCAN+rVV10": 2.47, "RPBE": 2.34}, "reaction_energy_eV": {"HSE06": -2.16, "HISS": -2.31, "r²SCAN": -2.17, "r²SCAN+rVV10": -2.14, "RPBE": -2.08}, "eV over the neutral site alone and H₂ in the gas": {"start": {"HSE06": 0.69, "HISS": 0.62, "r²SCAN": 0.63, "r²SCAN+rVV10": 0.52, "RPBE": 1.07}, "top": {"HSE06": 1.1, "HISS": 1.13, "r²SCAN": 0.95, "r²SCAN+rVV10": 0.84, "RPBE": 1.33}, "end": {"HSE06": -1.47, "HISS": -1.69, "r²SCAN": -1.54, "r²SCAN+rVV10": -1.62, "RPBE": -1.01}}, "agreement_of_the_functionals": {"spread_of_the_barrier": "0.25 eV, or 61% of HSE06's barrier", "all_give_the_reaction_energy_one_sign": true}, "paths": {"HSE06": {"distance_along_it_angstrom": [0.0, 1.67, 3.32, 4.54, 5.35, 6.56, 7.82], "uncorrected_energy_eV": [0.0, 0.25, 0.41, -0.7, -0.79, -1.68, -2.16], "lengths_angstrom": {"Zr144–H290": [2.38, 2.7, 3.0, 2.36, 2.4, 3.12, 3.87], "Hf182–H291": [2.3, 2.71, 3.39, 4.02, 4.18, 4.28, 4.19], "Si189–Zr260": [3.19, 3.21, 3.36, 3.76, 3.91, 3.91, 3.89], "Si189–H291": [3.89, 3.12, 1.96, 1.5, 1.48, 1.47, 1.48], "Hf253–H290": [4.55, 4.04, 3.46, 3.39, 3.0, 2.08, 1.94], "Zr260–H290": [3.65, 2.39, 1.92, 1.91, 1.88, 1.89, 1.94], "H290–H291": [0.76, 0.75, 0.93, 2.14, 2.2, 2.08, 2.18]}}, "r²SCAN": {"distance_along_it_angstrom": [0.0, 1.02, 2.19, 3.2, 4.77, 6.33, 7.98], "uncorrected_energy_eV": [0.0, 0.14, 0.22, 0.33, -0.86, -1.27, -2.17], "lengths_angstrom": {"Zr144–H290": [2.38, 2.47, 2.91, 2.96, 2.12, 2.81, 3.87], "Hf182–H291": [2.32, 2.54, 2.94, 3.36, 4.04, 4.28, 4.16], "Si189–Zr260": [3.14, 3.16, 3.18, 3.33, 3.81, 3.89, 3.82], "Si189–H291": [3.81, 3.39, 2.67, 1.99, 1.5, 1.48, 1.49], "Hf253–H290": [4.54, 4.27, 3.88, 3.5, 3.52, 2.35, 1.94], "Zr260–H290": [3.58, 2.85, 2.15, 1.94, 1.99, 1.87, 1.94], "H290–H291": [0.75, 0.75, 0.76, 0.91, 2.38, 2.11, 2.19]}}}, "hydrogen's_vibrations_in_r²SCAN": {"moving_atoms_with_all_others_held": ["H290", "H291"], "harmonic_modes_per_cm": {"start": [499, 597, 701, 800, 842, 4217], "top": ["228i", 674, 1115, 1337, 1662, 2096], "end": [815, 839, 875, 1013, 1821, 2118], "H₂ in the gas": [4437]}, "zero_point_energy_to_add_eV": {"barrier": {"H": -0.048, "D": -0.034}, "top_over_H₂_in_the_gas": {"H": 0.15, "D": 0.11}, "reverse_barrier": {"H": -0.037, "D": -0.026}, "reaction_energy": {"H": -0.011, "D": -0.008}}}, "rates": {"about": "Estimates as (kT/h) exp(−barrier/kT), with any zero-point term above, and with no entropy or tunnelling. They are for atoms that already lie as at that end, so the supply of a reactant isn't in them. A barrier under 0.15 eV has none, nor has a path with no top between its ends, or an end that is held or that lies over a dip. The isotope ratio is from the harmonic partition functions of the modes above. An error of 0.1 eV is a factor of 18 at 125 °C, and of 6 at 400 °C.", "forward at 125 °C": {"log10_per_second": {"HSE06": 8.3, "HISS": 7.1, "r²SCAN": 9.5, "r²SCAN+rVV10": 9.5, "RPBE": 10.2}, "spread_in_decades": 3.1, "rate_over_that_with_D_for_every_moving_H": 2.1}, "forward at 400 °C": {"log10_per_second": {"HSE06": 10.4, "HISS": 9.7, "r²SCAN": 11.1, "r²SCAN+rVV10": 11.1, "RPBE": 11.6}, "spread_in_decades": 1.9, "rate_over_that_with_D_for_every_moving_H": 2.0}, "reverse at 125 °C": {"log10_per_second": {"HSE06": -19.0, "HISS": -22.3, "r²SCAN": -18.1, "r²SCAN+rVV10": -17.9, "RPBE": -16.2}, "spread_in_decades": 6.1, "rate_over_that_with_D_for_every_moving_H": 1.5}, "reverse at 400 °C": {"log10_per_second": {"HSE06": -5.7, "HISS": -7.7, "r²SCAN": -5.2, "r²SCAN+rVV10": -5.1, "RPBE": -4.1}, "spread_in_decades": 3.6, "rate_over_that_with_D_for_every_moving_H": 1.4}}, "electrons_in_HSE06": {"gap of Si, eV": 1.13, "start": {"iao_charges": {"H290": 0.06, "H291": 0.05, "Si189": 1.09, "Zr260": 1.53, "Hf253": 1.47}, "localised orbitals over the valence edge of Si": [{"eV": -1.34, "spin": "both", "filling": 1.0, "largest_shares": {"Si189": 0.38, "Zr260": 0.14, "O121": 0.08, "O262": 0.07}}]}, "top": {"iao_charges": {"H290": -0.09, "H291": -0.01, "Si189": 1.27, "Zr260": 1.44, "Hf253": 1.53}, "localised orbitals over the valence edge of Si": [{"eV": -0.77, "spin": "both", "filling": 1.0, "largest_shares": {"Si189": 0.1, "H290": 0.1, "H291": 0.09, "Zr260": 0.05}}, {"eV": -0.77, "spin": "both", "filling": 1.0, "largest_shares": {"Si189": 0.1, "H290": 0.09, "H291": 0.08, "Zr260": 0.04}}]}, "end": {"iao_charges": {"H290": -0.31, "H291": -0.23, "Si189": 1.58, "Zr260": 1.62, "Hf253": 1.48}, "localised orbitals over the valence edge of Si": [{"eV": -2.96, "spin": "both", "filling": 1.0, "largest_shares": {"H290": 0.28, "O183": 0.13, "H291": 0.06, "O231": 0.06}}]}}, "ends_in_HSE06": {"start": [{"atom": "H290", "bonds_angstrom": {"H291": 0.755, "Zr144": 2.377}, "bond_angles_degrees": [85.2]}, {"atom": "H291", "bonds_angstrom": {"H290": 0.755, "Hf182": 2.298}, "bond_angles_degrees": [89.6]}, {"atom": "Si189", "bonds_angstrom": {"O156": 1.632, "O262": 1.651, "O121": 1.675, "Zr260": 3.187}, "bond_angles_degrees": [102.0, 103.9, 104.5, 106.4, 115.1, 123.0]}, {"atom": "Zr260", "bonds_angstrom": {"O221": 1.901, "O190": 2.047, "O183": 2.059, "O249": 2.23, "O158": 2.335, "Si189": 3.187}}, {"atom": "Hf253", "bonds_angstrom": {"O197": 1.966, "O195": 2.017, "O121": 2.062, "O231": 2.076, "O179": 2.091}}], "end": [{"atom": "H290", "bonds_angstrom": {"Zr260": 1.938, "Hf253": 1.941}, "bond_angles_degrees": [147.5]}, {"atom": "H291", "bonds_angstrom": {"Si189": 1.483}}, {"atom": "Si189", "bonds_angstrom": {"H291": 1.483, "O156": 1.599, "O262": 1.624, "O121": 1.627}, "bond_angles_degrees": [105.5, 107.0, 107.3, 109.2, 111.8, 115.6]}, {"atom": "Zr260", "bonds_angstrom": {"O221": 1.916, "H290": 1.938, "O190": 2.053, "O183": 2.106, "O249": 2.157, "O158": 2.282}}, {"atom": "Hf253", "bonds_angstrom": {"H290": 1.941, "O197": 2.025, "O195": 2.063, "O121": 2.07, "O231": 2.084, "O179": 2.09}}]}, "near_atoms_in_HSE06_angstrom": {"start": {"H291": [-1.83, 0.4, 0.9], "H290": [-2.51, 0.65, 1.12], "Si189": [1.32, -1.23, -0.68], "Zr260": [0.75, 1.83, -0.01], "O164": [-1.87, -1.4, -0.2], "O195": [-0.44, -0.65, 2.22], "O190": [-1.16, 1.99, -0.73], "O262": [0.21, -2.21, -1.41], "O121": [1.92, -2.14, 0.59], "Si138": [-1.38, -2.03, -1.6], "Hf253": [1.53, -1.07, 2.31], "O158": [-0.11, 2.3, 2.11], "O221": [1.73, 2.11, -1.61], "O156": [2.51, -1.17, -1.8], "O183": [2.29, 2.14, 1.32], "Hf182": [-2.36, -1.69, 1.7], "O289": [-1.55, -1.07, -2.88], "O237": [0.23, 0.91, -3.36], "Zr144": [-1.45, 1.06, 3.21], "Si282": [-2.6, 2.66, -1.02], "Si217": [1.51, 1.91, -3.2], "O130": [-2.49, 2.54, 2.06], "O127": [-3.71, 1.65, -0.37], "O231": [3.54, -0.74, 1.95], "O249": [0.39, 4.02, 0.26], "O179": [2.1, 0.53, 3.53], "O215": [-4.13, -0.69, 1.77], "O263": [-2.37, -0.84, 3.67], "O197": [1.77, -2.89, 3.02], "Hf285": [3.79, 1.26, 2.39], "O163": [1.4, -4.46, -0.2], "Si254": [3.93, -1.76, -2.29], "O132": [4.76, 0.62, 0.36], "Si271": [-5.11, 1.86, 0.39], "O244": [1.0, -1.12, 5.25]}, "top, those over 0.1 Å from the start": {"H291": [0.0, 0.0, 0.0], "H290": [-0.66, 0.55, 0.34], "Si189": [1.24, -1.34, -0.72], "Zr260": [0.65, 1.9, -0.02], "O190": [-1.16, 2.27, -0.95], "O262": [0.14, -2.3, -1.48], "O121": [1.72, -2.1, 0.67], "Hf253": [1.52, -1.12, 2.46], "O156": [2.48, -1.28, -1.75], "Si282": [-2.66, 2.78, -1.08], "O215": [-4.03, -0.63, 1.78]}, "end, those over 0.1 Å from the start": {"H291": [0.57, -0.37, -0.97], "H290": [1.51, 0.36, 0.86], "Si189": [1.16, -1.73, -0.99], "Zr260": [0.77, 1.99, 0.1], "O164": [-1.83, -1.5, -0.22], "O195": [-0.58, -0.5, 2.11], "O190": [-1.15, 2.01, -0.61], "O262": [0.01, -2.7, -1.59], "O121": [1.64, -2.07, 0.53], "Si138": [-1.53, -2.16, -1.66], "Hf253": [1.42, -0.97, 2.27], "O158": [-0.1, 2.39, 2.16], "O221": [1.73, 2.02, -1.56], "O156": [2.4, -1.69, -2.0], "O183": [2.38, 2.5, 1.36], "O179": [2.03, 0.63, 3.48], "O215": [-4.07, -0.59, 1.73], "Hf285": [3.69, 1.3, 2.35], "Si254": [3.97, -1.93, -2.3], "O244": [0.96, -1.05, 5.19]}}, "other_routes_in_r²SCAN": ["Its top lies 0.02 eV under the given one's."], "run_times": ["r²SCAN relaxation in our DFT code (289 atoms): 153 s on 16 vCPUs (AMD EPYC).", "r²SCAN single point with a search for lower states in our DFT code (289 atoms): 189 s on 32 vCPUs (AMD EPYC).", "sketches of the reaction's routes from a model of springs: 3 s on 2 vCPUs (AMD EPYC).", "searches for saddles and their ends with a learned potential, and not DFT (290 atoms): 44 s on one shared H100.", "r²SCAN single point in our DFT code, 3 runs (290 atoms): 110 to 194 s each on 16 vCPUs (AMD EPYC 9755, Intel Xeon 6975P-C).", "r²SCAN relaxation of a reaction's end in our DFT code, 4 runs (290 atoms): 212 to 927 s each on 16 vCPUs (Intel Xeon).", "r²SCAN elastic band in our DFT code, 2 runs (290 atoms): 80 to 84 s each on one H100.", "r²SCAN single point with a search for lower states in our DFT code, 4 runs (288 to 290 atoms): 19 to 32 s each on one H100.", "r²SCAN relaxation of a reaction's end in our DFT code (288 atoms): 17 s on one H100.", "HSE06 relaxation in our DFT code (289 atoms): 484 s on 32 vCPUs (AMD EPYC).", "HSE06 single point with a search for lower states in our DFT code (289 atoms): 1,316 s on 32 vCPUs (AMD EPYC).", "HSE06 relaxation of a reaction's end in our DFT code, 3 runs (288 to 290 atoms): 24 to 32 s each on one H100.", "HSE06 elastic band in our DFT code (290 atoms): 232 s on one H100.", "HSE06 single point with a search for lower states in our DFT code, 4 runs (288 to 290 atoms): 69 to 75 s each on one H100.", "HISS single point with a search for lower states in our DFT code, 4 runs (288 to 290 atoms): 89 to 107 s each on one H100.", "HISS single point with a search for lower states in our DFT code (289 atoms): 1,552 s on 32 vCPUs (AMD EPYC).", "RPBE single point with a search for lower states in our DFT code, 5 runs (288 to 290 atoms): 13 to 21 s each on one H100.", "r²SCAN+rVV10 single point with a search for lower states in our DFT code, 5 runs (288 to 290 atoms): 16 to 30 s each on one H100.", "r²SCAN displacements of hydrogen in our DFT code, 3 runs (290 atoms): 1,001 to 2,418 s each on 16 vCPUs (AMD EPYC 9755, Intel Xeon)."]}